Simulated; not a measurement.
{"formula": "Cs2LiAgF4", "space_group": "I-4", "property": "effective masses", "method": {"name": "r²SCAN without spin–orbit coupling or phonons, as the bare bands' conductivity masses, averaged over each edge's carriers at 300 K", "program": "The DFT code and BoltzTraP2 26.3.1", "known_error": "We have no test on bands as narrow as its holes', whose masses depend strongly on the functional, and whose real carriers often hop as small polarons, while in our tests the electrons' masses of 12 semiconductors were 8% off HSE06's."}, "notes": ["A carrier's mass is the harmonic mean over directions.", "The distance to the next band is the least at one k-point, among the states within 0.1 eV of the edge.", "A density-of-states mass gives the effective density of states at 300 K, and can lie under the conductivity mass where a band isn't parabolic.", "Values are capped at 50 mₑ. A heavier mass is only rough, and the interpolation's noise can make it far too light.", "Coordinates of k are in the reciprocal axes of the conventional cell.", "The remaining notes are on the crystal's structure and ground state.", "r²SCAN puts Cu's and Ag's filled d levels too high, so such a compound's gap is typically 1 to 2 eV too narrow, and can close."], "values": {"electron_mass_mₑ": 0.61, "electron_masses_by_direction_mₑ": {"in the ab plane": 0.64, "along c": 0.56}, "electron_density_of_states_mass_mₑ": 0.6, "effective_density_of_conduction_states_at_300_K_per_cm3": 1.2e+19, "conduction_bottom_at": "Γ", "distance_to_the_next_conduction_band_eV": 2.54, "hole_mass_mₑ": "over 50", "hole_masses_by_direction_mₑ": {"in the ab plane": "over 50", "along c": "over 50"}, "hole_density_of_states_mass_mₑ": 28, "effective_density_of_valence_states_at_300_K_per_cm3": 3.6e+21, "valence_top_at": "zone-boundary point k = (0, 0, 1)", "distance_to_the_next_valence_band_eV": 0.73}, "structure": {"cell": {"a": 6.568, "c": 7.189}, "sites": [["Cs", "2a", 0, 0, 0], ["Cs", "2c", 0, 0.5, 0.25], ["Li", "2b", 0, 0, 0.5], ["Ag", "2d", 0, 0.5, 0.75], ["F", "8g", 0.1387, 0.208, 0.6276]], "relaxed_in": "r²SCAN", "starting_structure": "a calculated one from the Alexandria database"}, "ground_state": {"method": "r²SCAN", "program": "dft", "energy_above_hull_meV_per_atom": 73, "magnetic_order": "none"}, "notes_on_the_results": {"notes": ["Holes, whose edge lies at the zone-boundary point k = (0, 0, 1): 93 mₑ in the ab plane and 99 along c, with a harmonic mean of 95. Their density-of-states mass, with all bands and valleys, is 27.5 mₑ. At the edge's own wavevector, the next band lies 0.80 eV lower. Among the states within 0.1 eV of the edge, that vertical distance falls to about 0.73 eV."]}, "run_times": {"this_property": ["r²SCAN single point with band energies, 3 runs (8 atoms, 4×4×4 k-mesh): from 16 s (bands at 70 k-points) to 19 s (bands at 52 k-points) on 4 vCPUs (Intel Xeon), summing to 51 s.", "r²SCAN single point with band energies, 2 runs (8 atoms, 4×4×4 k-mesh, bands at 320 k-points): 11 to 13 s each on 16 vCPUs (Intel Xeon).", "BoltzTraP2, band interpolation and Boltzmann transport (8 atoms, 2 bands, 155 irreducible k-points): 4 s on 4 vCPUs (AMD EPYC).", "Together these used 10 vCPU-minutes."]}}